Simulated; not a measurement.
{"step": "SiClCH3* → SiCH3* + Cl*", "face": "Cu(111)", "about": "Part of a network of reactions for the thermal atomic layer deposition of Cu on itself. The slab was cut from the crystal at rev-vdW-DF2's lattice (a = 3.608 Å), and is 6.2 Å thick, with its lowest 50% of atoms held. In rev-vdW-DF2's tests of this slab with Cl, CO and an adatom, a finer k-mesh than the energies' moved an energy of adsorption by up to 0.02 eV (1.4%), a wider cell (where the site was the same) by 0.03 eV (2.2%), and more held layers by 0.04 eV (3.0%), where the percentages are of those energies' mean size.", "method": "Plane-wave PAW DFT in our DFT code. rev-vdW-DF2 made the structures and vibrations, from starts that learned potentials proposed, and r²SCAN+rVV10, optB88-vdW and RPBE are single points on those structures. optB88-vdW is close kin to rev-vdW-DF2, so their agreement shows little, and RPBE has no dispersion, so it binds large fragments too weakly. A star marks what is adsorbed. Each fragment is alone in its cell on a clean face, where a film that grows is crowded and rough. Energies are electronic, with no zero-point energy unless they say so. The slab is Cu64, with its lowest 32 atoms held, in a cell of 0.90 nm² by 22.5 Å, with a dipole correction. Its k-mesh is 2×2 shifted for structures and 4×4 shifted for energies, which are extrapolated from a Gaussian smearing of 0.2 eV. Each energy had a search for lower electronic states. rev-vdW-DF2's also tested for a magnet, and the other methods have spin only where it found one. Wavenumbers are with the slab held still, so by the reduced mass the stretch of a bond to one of its atoms is too low, by up to about half where that atom is much the lighter. Reactants and products are each at their lowest found, and apart, from runs that aren't among those timed here. Atoms count as bonded within 1.22 times the sum of their covalent radii plus 0.1 Å, and hollows of different stacking aren't told apart.", "search": "The learned potential PET-MAD began 18 scans and 40 guesses with the bonds half made, and refined the lowest, which it also tried at 24 other places. Another learned potential climbed from 32 copies of the lowest tops. DFT tried 3 of the lowest paths, and a lower one may exist. Moves between sites and conformers are taken to be faster than the step. One calculator jumped between all these structures, which is the likely cause of any warning on its trajectory's energy.", "known_errors": ["Against 15 barriers of small molecules on Ru, Rh, Ir and NiAl, derived from measurements (three are those of functionals that match molecular beams, one of them RPBE), the mean absolute error was 0.41 eV (46% of the mean size) in rev-vdW-DF2, 0.50 (55%) in r²SCAN+rVV10, 0.35 (39%) in optB88-vdW and 0.16 (18%) in RPBE. On average rev-vdW-DF2 put the 7 from the gas 0.56 eV (77%) too low, the 5 splittings on the surface 0.29 eV (31%) too low and the 3 recombinations 0.28 eV (22%) too high. In rev-vdW-DF2, 29 differences between them of over 0.2 eV (0.87 on average) were 58% off, and 86% had the right sign. So rev-vdW-DF2 missed our pass mark (0.2 eV and 25%, with differences under 50% off and 85% right in sign). RPBE met it. Trends between faces are barely tested. No measured case had a halogen, a precursor or a large ligand, or was on Mo or a silicide.", "A random 162 steps were searched again on PET-MAD alone, about three times as hard and from another seed. In rev-vdW-DF2 its top was over 0.1 eV lower (about 14% of a typical barrier) in 24, and that much higher in 11. Only 10 of the lower ones were converged saddles that lead to the products, and those were at most 0.5 eV lower.", "As a test of the program alone, VASP made r²SCAN+rVV10 single points on the same structures for 1099 steps of smaller fragments without spin. Its barriers differed from our DFT code's by a mean 0.004 eV (0.6% of their mean size), and by at most 0.03."], "outcome": "The top is a saddle that was converged on DFT's forces, with a negative curvature along its mode. DFT relaxations from its two sides gave the structures before and after it. Those could stop at 0.05 eV/Å, so either may be a shelf and no true minimum.", "top_above_the_reactants_eV": {"rev-vdW-DF2": 0.29, "r²SCAN+rVV10": 0.22, "optB88-vdW": 0.32, "RPBE": 0.43, "range": "0.21 eV, 67% of their mean size (0.10 eV without RPBE)"}, "reaction_energy_eV": {"rev-vdW-DF2": -0.04, "r²SCAN+rVV10": -0.25, "optB88-vdW": 0.02, "RPBE": 0.11, "range": "0.36 eV, 343% of their mean size (0.27 eV without RPBE)", "signs": "differ, but only by RPBE's"}, "rates": {"about": "By transition-state theory, at kT/h over the highest in free energy of the top and the two sides, with no tunnelling, diffusion or count of equivalent paths. Where two fragments meet, a constant is per site, and is to be multiplied by both coverages. The adsorbate's atoms vibrate harmonically on a rigid slab, with imaginary modes and those under 50 cm⁻¹ raised to that, which understates the entropy of what is loosely bound.", "°C": [200, 300, 400], "forward": {"rev-vdW-DF2_zero_point_change_to_the_top_eV": -0.01, "rev-vdW-DF2_prefactor_over_the_top_at_300_°C_per_s": "2.3e+12", "log10_rate_constant_per_s": {"rev-vdW-DF2": [9.4, 10.0, 10.3], "r²SCAN+rVV10": [10.2, 10.6, 10.9], "optB88-vdW": [9.1, 9.7, 10.1], "RPBE": [7.9, 8.7, 9.3], "range": [2.3, 1.9, 1.6], "range_without_RPBE": [1.1, 0.9, 0.8]}}, "backward": {"rev-vdW-DF2_zero_point_change_to_the_top_eV": 0.0, "rev-vdW-DF2_prefactor_over_the_top_at_300_°C_per_s": "2.6e+12", "log10_rate_constant_per_s": {"rev-vdW-DF2": [9.0, 9.6, 10.0], "r²SCAN+rVV10": [7.5, 8.4, 9.0], "optB88-vdW": [9.2, 9.8, 10.2], "RPBE": [9.1, 9.7, 10.1], "range": [1.7, 1.4, 1.2], "range_without_RPBE": [1.7, 1.4, 1.2]}}}, "in_rev-vdW-DF2": {"apart": {"SiClCH3*": "Si to 3 Cu", "SiCH3*": "Si to 3 Cu", "Cl*": "Cl to 3 Cu"}, "along_the_path": {"before": {"eV_against_the_top_on_the_structures_mesh": -0.31, "parting_Si5–Cl6_Å": 2.13, "bonded": "Si to 3 Cu"}, "top": {"eV_against_the_top_on_the_structures_mesh": 0.0, "parting_Si5–Cl6_Å": 2.73, "bonded": "Si to 4 Cu; Cl to 2 Cu"}, "after": {"eV_against_the_top_on_the_structures_mesh": -0.29, "parting_Si5–Cl6_Å": 4.13, "bonded": "Si to 3 Cu; Cl to 3 Cu"}}, "at_the_top": {"bonds_to_the_slab_Å": {"Si5–Cu(s)": [2.23, 2.25, 2.52, 2.83], "Cl6–Cu(s)": [2.46, 2.46]}, "own_bonds_Å": {"C1–H2": 1.1, "C1–H3": 1.1, "C1–H4": 1.1, "C1–Si5": 1.87}, "bader_charge_e": -0.05, "bader_charges_e": {"C1": -0.73, "H2": 0.04, "H3": 0.04, "H4": 0.04, "Si5": 1.11, "Cl6": -0.55}, "work_function_eV": {"clean": 5.02, "with_it": 4.6}, "d_band_centre_of_the_bonded_atoms_when_clean_eV": -2.44, "largest_move_of_a_slab_atom_Å": 0.19, "wavenumbers_cm-1": "111i 30 66 75 139 147 186 215 254 695 715 738 1211 1383 1387 2942 3027 3034", "structure_Å": "C1 0.00 0.00 3.53; H2 0.40 -0.91 3.99; H3 -1.09 0.05 3.69; H4 0.48 0.88 3.98; Si5 0.31 -0.03 1.68; Cl6 2.99 -0.11 2.18; Cu(s) -0.22 -1.38 -0.01; Cu(s) -1.40 0.94 0.09; Cu(s) 2.32 -1.26 0.11; Cu(s) 1.11 1.12 -0.09; Cu(s) 3.68 0.98 0.08"}}, "run_times": ["a search for a fragment's poses with the learned potential PET-MAD (70 atoms): 436 s on 16 vCPUs (AMD EPYC).", "a search for a step's saddles with the learned potential PET-MAD (70 atoms): 569 s on 16 vCPUs (Intel Xeon).", "rev-vdW-DF2 search for a saddle and its ends in our DFT code, with the learned potential PET-MAD choosing the steps (70 atoms): 773 s on 16 vCPUs (AMD EPYC).", "rev-vdW-DF2 relaxation of a slab in our DFT code (64 atoms): 33 s on 16 vCPUs (AMD EPYC).", "rev-vdW-DF2 single point on a slab in our DFT code, with a search for lower electronic states, 3 runs (64 to 70 atoms): 61 to 529 s each on 16 vCPUs (AMD EPYC, Intel Xeon).", "r²SCAN+rVV10 single point on a slab in our DFT code, with a search for lower electronic states, 2 runs (64 to 70 atoms): 156 to 390 s each on 16 vCPUs (AMD EPYC, Intel Xeon).", "optB88-vdW single point on a slab in our DFT code, with a search for lower electronic states, 2 runs (64 to 70 atoms): 51 to 173 s each on 16 vCPUs (AMD EPYC, Intel Xeon).", "RPBE single point on a slab in our DFT code, with a search for lower electronic states, 2 runs (64 to 70 atoms): 39 to 42 s each on 16 vCPUs (AMD EPYC).", "searches for saddles and their ends with a learned potential, and not DFT (70 atoms): 16 s on one shared H100.", "rev-vdW-DF2 force constants of an adsorbate by finite differences in our DFT code (70 atoms): 961 s on 16 vCPUs (Intel Xeon)."]}